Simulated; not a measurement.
{"formula": "IrAlSi", "space_group": "Pmn2_1", "property": "band gap", "method": {"name": "HSE06, without phonons or spin–orbit coupling", "program": "dft", "known_error": "In our tests HSE06 closed several narrow gaps, of up to 0.3 eV, and an optical one of 0.75 eV. A zero can also be false where the real crystal has a lower symmetry."}, "values": {"band_gap_eV": 0.0, "band_gap_with_spin_orbit_eV": null}, "structure": {"cell": {"a": 3.583, "b": 6.232, "c": 7.705}, "sites": [["Ir", "2a", 0, 0.026, 0], ["Ir", "2a", 0, 0.4434, 0.2013], ["Al", "2a", 0, 0.2272, 0.6962], ["Al", "2a", 0, 0.6723, 0.4786], ["Si", "2a", 0, 0.0755, 0.3114], ["Si", "2a", 0, 0.6445, 0.9187]], "relaxed_in": "r²SCAN", "starting_structure": "a guess, made by putting other elements into another crystal's structure, and relaxing or resizing it with learned potentials"}, "ground_state": {"method": "r²SCAN", "program": "dft", "energy_above_hull_meV_per_atom": 9, "band_gap_eV": 0.0, "band_gap_with_spin_orbit_eV": 0.0, "magnetic_order": "none"}, "notes_on_the_results": {"notes": ["HSE06 with spin–orbit coupling wasn't run, since so plain a metal would have no gap with it either."]}, "run_times": {"this_property": ["HSE06 single point with band energies (12 atoms, 108 k-points, bands at 5 k-points): 37 s on 16 vCPUs (AMD EPYC)."]}}